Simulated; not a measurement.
{"formula": "CsNa2Be6(BO3)5", "space_group": "C2", "property": "band gap under pressure", "method": {"name": "r²SCAN, from cells of slightly less and more volume with the shape and atoms relaxed, at 0 K", "program": "dft", "known_error": "In our tests of r²SCAN on nine mostly stiff crystals without moments, the gap's dE/d ln V was on average 1.0 eV from the measured one and its dE/dP 7 meV per GPa, though a soft crystal's error per GPa can be many times that."}, "notes": ["The remaining notes are on the crystal's structure and ground state.", "The gap in r²SCAN is typically 20 to 30% too narrow, by our tests."], "values": {"gap_slope_with_pressure_meV_per_GPa": 20.9, "gap_slope_with_log_volume_eV": -2.26, "least_direct_gap_slope_with_log_volume_eV": -2.26, "hydrostatic_bulk_modulus_GPa": 108}, "structure": {"cell": {"a": 13.872, "b": 4.418, "c": 10.848, "beta": 103.19}, "sites": [["Cs", "2a", 0, 0.0036, 0], ["Na", "4c", 0.1859, 0.4817, 0.5412], ["Be", "4c", 0.0125, 0.4754, 0.6346], ["Be", "4c", 0.1423, 0.975, 0.7017], ["Be", "4c", 0.2426, 0.4783, 0.0777], ["B", "2b", 0, 0.9692, 0.5], ["B", "4c", 0.1619, 0.4763, 0.8357], ["B", "4c", 0.1661, 0.4908, 0.2758], ["O", "2b", 0, 0.2784, 0.5], ["O", "4c", 0.0538, 0.8116, 0.6011], ["O", "4c", 0.0886, 0.4959, 0.3325], ["O", "4c", 0.1096, 0.3217, 0.7313], ["O", "4c", 0.1553, 0.4941, 0.1478], ["O", "4c", 0.1636, 0.7857, 0.8346], ["O", "4c", 0.2116, 0.3196, 0.9394], ["O", "4c", 0.2386, 0.9826, 0.6422]], "relaxed_in": "r²SCAN", "starting_structure": "a measured one from the Crystallography Open Database"}, "ground_state": {"method": "r²SCAN", "program": "dft", "energy_above_hull_meV_per_atom": 7, "band_gap_eV": 5.01, "magnetic_order": "none"}, "notes_on_the_results": {"notes": ["With 2% less and more volume (steps of 0.02 in ln V), and the shape and atoms relaxed, the pressure changes by +2.23 and −2.09 GPa, which is a bulk modulus of 108 GPa. Each 1% of volume changes a by 0.35%, b by 0.35% and c by 0.34%, and the angles too.", "The r²SCAN gap changes by +45 meV when squeezed and by −45 meV when stretched, so dE/d ln V is −2.26 eV and dE/dP is 20.9 meV per GPa.", "The gap stays direct, so the least direct gap has nearly the same slope."]}, "run_times": {"this_property": ["r²SCAN relaxation in a fixed cell, 9 runs (29 atoms, 144 k-points): from 26 s (2 steps) to 54 s (6 steps) on 16 vCPUs (AMD EPYC), summing to 6.3 min.", "r²SCAN single point with band energies, 3 runs (29 atoms, bands at 59 k-points): from 18 s (30 k-points) to 19 s (36 k-points) on 16 vCPUs (AMD EPYC), summing to 55 s.", "Together these used 1.9 vCPU-hours."]}}